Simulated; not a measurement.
{"formula": "K2BaNpTe4", "space_group": "P2/m", "property": "Bader charges", "method": {"name": "r²SCAN+rVV10, with Bader's analysis of the density", "program": "our DFT code", "known_error": "In our tests on over 100 crystals, our DFT code's and VASP's mean charges of an element differed by 0.01 e in the median, and by about 0.3 e at most, in perchlorates, where our DFT code's match a calculation with all the electrons."}, "notes": ["A Bader charge is not an oxidation state: in a salt it's usually smaller, and in an alloy it also counts how the atoms share the space.", "Our own script averages the atoms' charges, and gives any maximum of the density on a bond between two like atoms of a non-metal or metalloid to those atoms.", "The values leave out spin–orbit coupling.", "The remaining notes are on the crystal's structure and ground state.", "A partly filled 5f shell has several states in r²SCAN, and a calculation can end in one that is up to 0.1 eV per atom above the lowest, with another gap and another ranking of the magnetic orders.", "The ground state's moments on neptunium are the spins alone, without the orbital moments that spin–orbit coupling brings. The real moments on neptunium, and their order, may be quite different, or they may vanish.", "r²SCAN+rVV10 can choose the wrong magnetic order, or give one to a crystal that really has none."], "caution": "The crystal's structure or ground state is in some doubt; see the notes after the results.", "structure": {"cell": {"a": 8.407, "b": 4.682, "c": 8.406, "beta": 108.12}, "sites": [["K", "1a", 0, 0, 0], ["K", "1e", 0.5, 0.5, 0], ["Ba", "1f", 0, 0.5, 0.5], ["Np", "1g", 0.5, 0, 0.5], ["Te", "2m", 0.2749, 0, 0.722], ["Te", "2n", 0.2866, 0.5, 0.2876]], "relaxed_in": "r²SCAN+rVV10", "starting_structure": "a calculated one from the Alexandria database"}, "values": {"mean_charges_e": {"K": 0.8, "Ba": 1.38, "Np": 1.76, "Te": -1.18}, "mean_basin_volumes_Å3": {"K": 23.3, "Ba": 28.7, "Np": 23.3, "Te": 53.9}}, "ground_state": {"method": "r²SCAN+rVV10", "program": "our DFT code", "energy_above_hull_meV_per_atom": 65, "magnetic_order": "antiferromagnetic"}, "notes_on_the_results": {"notes": ["The remaining notes are on the crystal's structure and ground state.", "In r²SCAN+rVV10, a gap as narrow as this crystal's is often half the real one, or less."]}, "run_times": {"this_property": ["Our DFT code, r²SCAN+rVV10 single point with Bader charges (16 atoms, 70 k-points, spin-polarised): 94 s on 16 vCPUs (AMD EPYC)."]}}